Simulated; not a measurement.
{"material": "amorphous Ti₁O₁.₇₁N₀.₁₉ on SiGe₃", "family": "amorphous insulators on silicon, germanium and other cubic channels", "design": {"channel": "SiGe3", "host": "Ti", "guest": null, "share": 0.1, "nitrogen": 0.1}, "what": "one periodic stack of amorphous Ti₁O₁.₇₁N₀.₁₉ and SiGe₃(001), with two interfaces", "formula": "Ti44Ge64N10O89Si24", "method": "A stack is periodic, with two abrupt interfaces on SiGe₃(001), and has no native oxide, interlayer, hydrogen or fixed charge. The insulator has just enough extra anions to take the electrons of the faces' cut bonds. The channel is an unstrained, ordered cell of eight atoms, and not a random alloy. The insulator was melted and quenched between the faces by the learned potential PET-MAD, with every mass set to 25 u, under restraints that keep the channel whole, its back bonds free of anions, the anions apart and the film unpolarised. Then r²SCAN relaxed it for up to about eight steps at one k-point, with the channel's inner planes held, and lined up the two sides by the potentials at their atoms. The insulator's edges are medians over 6 cells of the glass alone, which PET-MAD quenched and r²SCAN relaxed. They are from PBE0 with 1/ε∞ of exact exchange, in one snapshot of PET-MAD's zero-point and 300 K vibrations. The channel's edges are HSE06's at r²SCAN's lattice, with the valence edge raised as spin–orbit coupling raises r²SCAN's. The code is our DFT code, but for the channel's lattice and spin–orbit shift and the glass's ε∞, which are VASP's.", "check_against_measurements": {"summary": "This method failed its check, against internal photoemission from one group on 12 channels and photoemission from seven groups on silicon. Between channels, a change in the insulator's conduction edge over the channel's valence edge was 0.68 eV off (root mean square), where 0.5 was allowed and predicting no change gives 0.70. A change of insulator was 0.69 eV off for electrons, against 0.64, and 0.87 for holes, against 0.92. Without silica, both were about twice as far off as predicting no change. Against internal photoemission, the conduction edges of insulators other than silica lay 0.5 eV too low on silicon, on average, and 0.5 eV too high on germanium. Barriers for holes were 0.7 eV too high on average, and Al₂O₃'s and HfO₂'s on silicon 0.9 to 2.3 eV too high. Nine of the alloy channels weren't compared, SiGe among them. The channel's gap, which the barrier for electrons subtracts, is unchecked, as are the density, the permittivity and the bonds.", "properties": {}}, "caveats": ["The potential feels no long-range field, and it sets where the ions near the interface end up, and so the interface's dipole. Melting eight pairs again in r²SCAN moved their mean barriers by up to 0.7 eV, and the standard errors leave that out.", "A stack has a gap if r²SCAN gives it over 0.3 eV at its one k-point. The others are averaged in, and the mean is unsound if they are the majority.", "By our own rule, a cell is partly crystallised if its cations' strongest Bragg peak is over half a perfect crystal's. Glassy ones have 0.15 to 0.4 of it, and some lie between.", "The hybrid's gaps of these glasses can miss those of real films by about 2 eV either way. Silica's is 9.9 eV against a measured 8.9 (Afanas'ev and Stesmans, 2000)."], "this_stack": {"electron_barrier_ev": 0.316, "hole_barrier_ev": 2.778, "r2scan_gap_at_one_k_point_ev": 0.61}, "mean_of_all_stacks": {"electron_barrier_ev": 0.588, "hole_barrier_ev": 2.506, "percent_with_a_gap": 90.0}, "partly_crystallised": false, "strongest_bragg_peak_of_the_cations": 0.202, "mean_atom_of_the_channel_faces": {"bonds_to_insulator_anions": 1.938, "bonds_to_insulator_cations": 0.062, "bonds_along_the_face": 0.0, "share_with_under_four_bonds": 0.062}, "largest_force_left_ev_angstrom": 0.1, "quench_ps": 14.7, "structure_from_learned_potential": {"lattice_angstrom": [[11.229, 0.0, 0.0], [0.0, 11.229, 0.0], [0.0, 0.0, 30.929]], "sites_fractional": [["Ge", 0.0068, 0.0023, 0.4644], ["Ge", 0.2323, 0.2235, 0.4518], ["Ge", 0.0292, 0.5288, 0.4553], ["Ge", 0.2399, 0.7415, 0.4447], ["Ge", 0.5001, 0.0255, 0.4541], ["Ge", 0.7262, 0.2256, 0.4498], ["Ge", 0.5145, 0.5242, 0.4475], ["Ge", 0.7281, 0.7343, 0.4529], ["Ge", 0.3704, 0.1243, 0.4032], ["Ge", 0.374, 0.6246, 0.4012], ["Ge", 0.8759, 0.1102, 0.4098], ["Ge", 0.8743, 0.623, 0.4096], ["Si", 0.1287, 0.379, 0.4107], ["Si", 0.1184, 0.8853, 0.4076], ["Si", 0.6273, 0.3773, 0.4071], ["Si", 0.6194, 0.8812, 0.4106], ["Si", 0.2461, 0.9966, 0.3621], ["Si", 0.2476, 0.4946, 0.3626], ["Si", 0.7459, 0.9967, 0.3643], ["Si", 0.7512, 0.4989, 0.3638], ["Ge", 0.9988, 0.2509, 0.3664], ["Ge", 0.9999, 0.7521, 0.3643], ["Ge", 0.5014, 0.2544, 0.3628], ["Ge", 0.5033, 0.7569, 0.3626], ["Ge", 0.1264, 0.1236, 0.3177], ["Ge", 0.3736, 0.3764, 0.3177], ["Ge", 0.1264, 0.6236, 0.3177], ["Ge", 0.3736, 0.8764, 0.3177], ["Ge", 0.6264, 0.1236, 0.3177], ["Ge", 0.8736, 0.3764, 0.3177], ["Ge", 0.6264, 0.6236, 0.3177], ["Ge", 0.8736, 0.8764, 0.3177], ["Ge", 0.0014, 0.9986, 0.2713], ["Ge", 0.2486, 0.2514, 0.2713], ["Ge", 0.0014, 0.4986, 0.2713], ["Ge", 0.2486, 0.7514, 0.2713], ["Ge", 0.5014, 0.9986, 0.2713], ["Ge", 0.7486, 0.2514, 0.2713], ["Ge", 0.5014, 0.4986, 0.2713], ["Ge", 0.7486, 0.7514, 0.2713], ["Ge", 0.3736, 0.1236, 0.2259], ["Ge", 0.3736, 0.6236, 0.2259], ["Ge", 0.8736, 0.1236, 0.2259], ["Ge", 0.8736, 0.6236, 0.2259], ["Si", 0.1264, 0.3764, 0.2259], ["Si", 0.1264, 0.8764, 0.2259], ["Si", 0.6264, 0.3764, 0.2259], ["Si", 0.6264, 0.8764, 0.2259], ["Si", 0.2486, 0.9986, 0.1815], ["Si", 0.2486, 0.4986, 0.1815], ["Si", 0.7486, 0.9986, 0.1815], ["Si", 0.7486, 0.4986, 0.1815], ["Ge", 0.0014, 0.2514, 0.1815], ["Ge", 0.0014, 0.7514, 0.1815], ["Ge", 0.5014, 0.2514, 0.1815], ["Ge", 0.5014, 0.7514, 0.1815], ["Ge", 0.1264, 0.1236, 0.1361], ["Ge", 0.3736, 0.3764, 0.1361], ["Ge", 0.1264, 0.6236, 0.1361], ["Ge", 0.3736, 0.8764, 0.1361], ["Ge", 0.6264, 0.1236, 0.1361], ["Ge", 0.8736, 0.3764, 0.1361], ["Ge", 0.6264, 0.6236, 0.1361], ["Ge", 0.8736, 0.8764, 0.1361], ["Ge", 0.0022, 0.9952, 0.089], ["Ge", 0.2491, 0.2505, 0.0895], ["Ge", 0.0007, 0.501, 0.0877], ["Ge", 0.2457, 0.7523, 0.0856], ["Ge", 0.5006, 0.9989, 0.0867], ["Ge", 0.7481, 0.2503, 0.0882], ["Ge", 0.4982, 0.5007, 0.089], ["Ge", 0.7459, 0.7557, 0.0895], ["Ge", 0.3702, 0.1245, 0.0418], ["Ge", 0.374, 0.6231, 0.0402], ["Ge", 0.8736, 0.1185, 0.0444], ["Ge", 0.8692, 0.63, 0.0444], ["Si", 0.1281, 0.3745, 0.0436], ["Si", 0.1136, 0.872, 0.0386], ["Si", 0.6227, 0.3763, 0.0442], ["Si", 0.6286, 0.8779, 0.0407], ["Si", 0.2178, 0.0253, 0.0015], ["Si", 0.2718, 0.4695, 1.0], ["Si", 0.7712, 0.9834, 0.9981], ["Si", 0.733, 0.5148, 0.0042], ["Ge", 0.0123, 0.233, 0.998], ["Ge", 0.9587, 0.7617, 0.9876], ["Ge", 0.4844, 0.2684, 0.9946], ["Ge", 0.5305, 0.7252, 0.9952], ["O", 0.564, 0.0795, 0.6312], ["Ti", 0.2018, 0.1548, 0.6951], ["Ti", 0.2835, 0.6841, 0.7571], ["Ti", 0.8842, 0.6525, 0.8812], ["N", 0.97, 0.6861, 0.9344], ["O", 0.9365, 0.1993, 0.8415], ["O", 0.502, 0.7518, 0.9378], ["O", 0.551, 0.8723, 0.8267], ["Ti", 0.4784, 0.4214, 0.7693], ["Ti", 0.3957, 0.9979, 0.6323], ["O", 0.9881, 0.4858, 0.5075], ["O", 0.8108, 0.4327, 0.5717], ["N", 0.0621, 0.1753, 0.6574], ["O", 0.1501, 0.015, 0.7218], ["O", 0.1911, 0.5241, 0.9612], ["Ti", 0.0709, 0.3697, 0.6556], ["O", 0.3694, 0.1264, 0.6783], ["O", 0.0708, 0.5022, 0.6999], ["N", 0.9893, 0.4882, 0.8867], ["O", 0.9549, 0.9292, 0.8175], ["O", 0.2972, 0.2171, 0.5042], ["O", 0.6945, 0.691, 0.7829], ["O", 0.2368, 0.966, 0.6454], ["O", 0.1988, 0.565, 0.8646], ["O", 0.284, 0.962, 0.9603], ["O", 0.6201, 0.6262, 0.4689], ["Ti", 0.8634, 0.4005, 0.9179], ["N", 0.4248, 0.3224, 0.8175], ["O", 0.3422, 0.4963, 0.747], ["Ti", 0.5455, 0.709, 0.8032], ["O", 0.7227, 0.483, 0.6501], ["N", 0.3207, 0.8862, 0.8658], ["Ti", 0.1781, 0.4208, 0.7423], ["O", 0.6288, 0.4358, 0.7366], ["Ti", 0.7425, 0.3942, 0.6973], ["O", 0.0448, 0.7053, 0.8418], ["Ti", 0.5123, 0.2624, 0.6012], ["N", 0.1543, 0.3712, 0.8084], ["O", 0.3778, 0.6584, 0.5602], ["O", 0.8572, 0.8841, 0.9758], ["O", 0.7191, 0.0721, 0.9611], ["O", 0.8811, 0.5712, 0.8168], ["O", 0.7202, 0.2204, 0.6967], ["O", 0.4204, 0.0023, 0.5031], ["O", 0.5293, 0.2316, 0.9386], ["O", 0.5602, 0.5302, 0.8032], ["Ti", 0.1506, 0.8874, 0.6853], ["Ti", 0.5554, 0.8629, 0.7114], ["O", 0.1899, 0.7493, 0.911], ["O", 0.3626, 0.6747, 0.8148], ["O", 0.7599, 0.5524, 0.899], ["Ti", 0.3652, 0.5016, 0.5453], ["O", 0.0035, 0.4977, 0.6105], ["O", 0.9614, 0.2565, 0.9414], ["O", 0.1542, 0.0783, 0.5606], ["O", 0.5273, 0.4706, 0.9033], ["Ti", 0.7496, 0.0759, 0.7447], ["O", 0.4252, 0.4801, 0.4912], ["Ti", 0.03, 0.2047, 0.7874], ["O", 0.5938, 0.0279, 0.7189], ["O", 0.7744, 0.8962, 0.6158], ["O", 0.8007, 0.7867, 0.8647], ["O", 0.1313, 0.3155, 0.6006], ["Ti", 0.2371, 0.7291, 0.8472], ["Ti", 0.3127, 0.0907, 0.5415], ["O", 0.0067, 0.8679, 0.6603], ["Ti", 0.7238, 0.8198, 0.5548], ["Ti", 0.8921, 0.1698, 0.6683], ["Ti", 0.8405, 0.8568, 0.6672], ["Ti", 0.7982, 0.9242, 0.8339], ["Ti", 0.4902, 0.8504, 0.8808], ["O", 0.9818, 0.2693, 0.5474], ["O", 0.7792, 0.6769, 0.5826], ["O", 0.9715, 0.7563, 0.7419], ["Ti", 0.0159, 0.1502, 0.8948], ["O", 0.8355, 0.5116, 0.7337], ["O", 0.1231, 0.1229, 0.982], ["N", 0.8654, 0.1516, 0.6076], ["O", 0.658, 0.2235, 0.5759], ["O", 0.363, 0.1218, 0.8465], ["O", 0.7085, 0.9935, 0.5496], ["Ti", 0.603, 0.6053, 0.9149], ["O", 0.9079, 0.3394, 0.6757], ["O", 0.3718, 0.378, 0.9817], ["O", 0.571, 0.7965, 0.5425], ["N", 0.2024, 0.8294, 0.7931], ["O", 0.3252, 0.3339, 0.8918], ["O", 0.8211, 0.4354, 0.9728], ["Ti", 0.0354, 0.8052, 0.7944], ["Ti", 0.4797, 0.3269, 0.8859], ["Ti", 0.9531, 0.614, 0.7136], ["O", 0.1579, 0.1071, 0.8114], ["O", 0.7886, 0.7926, 0.5013], ["O", 0.6662, 0.159, 0.7885], ["Ti", 0.2617, 0.2611, 0.8434], ["O", 0.5474, 0.9849, 0.9068], ["O", 0.7613, 0.0544, 0.868], ["Ti", 0.7416, 0.5309, 0.7864], ["O", 0.7537, 0.3721, 0.8115], ["O", 0.9055, 0.158, 0.7537], ["O", 0.0745, 0.9952, 0.8999], ["O", 0.7785, 0.2849, 0.4985], ["Ti", 0.4091, 0.8068, 0.5393], ["O", 0.1165, 0.1205, 0.4569], ["O", 0.2065, 0.4702, 0.5442], ["O", 0.5291, 0.3059, 0.657], ["O", 0.4687, 0.7562, 0.7481], ["O", 0.7643, 0.2913, 0.8947], ["O", 0.2145, 0.3462, 0.6829], ["O", 0.7558, 0.9431, 0.7763], ["O", 0.1471, 0.5921, 0.773], ["N", 0.0423, 0.3822, 0.7856], ["Ti", 0.2082, 0.91, 0.9122], ["O", 0.585, 0.2033, 0.859], ["Ti", 0.8323, 0.5561, 0.6138], ["O", 0.1428, 0.2248, 0.8856], ["Ti", 0.7586, 0.2339, 0.8363], ["O", 0.4649, 0.8789, 0.6632], ["Ti", 0.712, 0.0599, 0.6007], ["O", 0.6065, 0.1354, 0.4678], ["O", 0.833, 0.0154, 0.6895], ["O", 0.486, 0.2518, 0.7445], ["Ti", 0.8092, 0.2838, 0.5558], ["Ti", 0.2813, 0.9973, 0.8117], ["O", 0.1339, 0.6423, 0.4673], ["N", 0.6381, 0.6076, 0.9772], ["O", 0.6961, 0.8083, 0.6948], ["O", 0.3842, 0.1564, 0.5881], ["Ti", 0.5283, 0.1775, 0.6937], ["Ti", 0.1125, 0.5918, 0.9172], ["O", 0.3641, 0.929, 0.5769], ["Ti", 0.0558, 0.5181, 0.8279], ["O", 0.4543, 0.3954, 0.5767], ["Ti", 0.0512, 0.1707, 0.5911], ["O", 0.3941, 0.0406, 0.7745], ["O", 0.5548, 0.6917, 0.8666], ["O", 0.8863, 0.6649, 0.6642], ["O", 0.3288, 0.7902, 0.4881], ["Ti", 0.6399, 0.1097, 0.9114], ["O", 0.1583, 0.239, 0.7441], ["Ti", 0.0554, 0.4289, 0.5579], ["Ti", 0.4887, 0.1678, 0.803], ["O", 0.2314, 0.7525, 0.7073]]}, "structure_after_r2scan": {"lattice_angstrom": [[11.229, 0.0, 0.0], [0.0, 11.229, 0.0], [0.0, 0.0, 30.929]], "sites_fractional": [["Ge", 0.0218, 0.0031, 0.4693], ["Ge", 0.2362, 0.2292, 0.4519], ["Ge", 0.0266, 0.5313, 0.4564], ["Ge", 0.2415, 0.7382, 0.4481], ["Ge", 0.5001, 0.0289, 0.4534], ["Ge", 0.7258, 0.2227, 0.4494], ["Ge", 0.518, 0.5208, 0.4458], ["Ge", 0.7255, 0.7309, 0.4523], ["Ge", 0.3707, 0.1277, 0.4028], ["Ge", 0.3734, 0.6239, 0.4025], ["Ge", 0.8846, 0.1089, 0.4131], ["Ge", 0.8754, 0.6254, 0.4094], ["Si", 0.1242, 0.3798, 0.4119], ["Si", 0.1235, 0.8872, 0.4108], ["Si", 0.6309, 0.3752, 0.4066], ["Si", 0.6198, 0.8812, 0.4116], ["Si", 0.2463, 0.9959, 0.3624], ["Si", 0.247, 0.494, 0.3628], ["Si", 0.7505, 0.9992, 0.3654], ["Si", 0.7529, 0.4996, 0.3633], ["Ge", 0.9973, 0.2498, 0.3661], ["Ge", 0.0045, 0.7557, 0.3648], ["Ge", 0.5031, 0.2555, 0.3618], ["Ge", 0.5029, 0.7568, 0.3627], ["Ge", 0.1264, 0.1236, 0.3177], ["Ge", 0.3736, 0.3764, 0.3177], ["Ge", 0.1264, 0.6236, 0.3177], ["Ge", 0.3736, 0.8764, 0.3177], ["Ge", 0.6264, 0.1236, 0.3177], ["Ge", 0.8736, 0.3764, 0.3177], ["Ge", 0.6264, 0.6236, 0.3177], ["Ge", 0.8736, 0.8764, 0.3177], ["Ge", 0.0014, 0.9986, 0.2713], ["Ge", 0.2486, 0.2514, 0.2713], ["Ge", 0.0014, 0.4986, 0.2713], ["Ge", 0.2486, 0.7514, 0.2713], ["Ge", 0.5014, 0.9986, 0.2713], ["Ge", 0.7486, 0.2514, 0.2713], ["Ge", 0.5014, 0.4986, 0.2713], ["Ge", 0.7486, 0.7514, 0.2713], ["Ge", 0.3736, 0.1236, 0.2259], ["Ge", 0.3736, 0.6236, 0.2259], ["Ge", 0.8736, 0.1236, 0.2259], ["Ge", 0.8736, 0.6236, 0.2259], ["Si", 0.1264, 0.3764, 0.2259], ["Si", 0.1264, 0.8764, 0.2259], ["Si", 0.6264, 0.3764, 0.2259], ["Si", 0.6264, 0.8764, 0.2259], ["Si", 0.2486, 0.9986, 0.1815], ["Si", 0.2486, 0.4986, 0.1815], ["Si", 0.7486, 0.9986, 0.1815], ["Si", 0.7486, 0.4986, 0.1815], ["Ge", 0.0014, 0.2514, 0.1815], ["Ge", 0.0014, 0.7514, 0.1815], ["Ge", 0.5014, 0.2514, 0.1815], ["Ge", 0.5014, 0.7514, 0.1815], ["Ge", 0.1264, 0.1236, 0.1361], ["Ge", 0.3736, 0.3764, 0.1361], ["Ge", 0.1264, 0.6236, 0.1361], ["Ge", 0.3736, 0.8764, 0.1361], ["Ge", 0.6264, 0.1236, 0.1361], ["Ge", 0.8736, 0.3764, 0.1361], ["Ge", 0.6264, 0.6236, 0.1361], ["Ge", 0.8736, 0.8764, 0.1361], ["Ge", 0.0024, 0.9953, 0.09], ["Ge", 0.2504, 0.2497, 0.0898], ["Ge", 0.0018, 0.4998, 0.0888], ["Ge", 0.2481, 0.7506, 0.087], ["Ge", 0.5019, 0.9979, 0.0881], ["Ge", 0.7485, 0.2502, 0.0894], ["Ge", 0.499, 0.5003, 0.0894], ["Ge", 0.7479, 0.7538, 0.0903], ["Ge", 0.3747, 0.1235, 0.0426], ["Ge", 0.3767, 0.6247, 0.0406], ["Ge", 0.875, 0.1207, 0.0456], ["Ge", 0.8713, 0.6271, 0.0454], ["Si", 0.1285, 0.3752, 0.0442], ["Si", 0.1173, 0.8707, 0.0411], ["Si", 0.6246, 0.3759, 0.0449], ["Si", 0.6304, 0.8775, 0.0423], ["Si", 0.2222, 0.0216, 0.0046], ["Si", 0.273, 0.4721, 0.0019], ["Si", 0.7742, 0.9826, 0.0011], ["Si", 0.7355, 0.5125, 0.0049], ["Ge", 0.0173, 0.23, 0.0002], ["Ge", 0.9643, 0.7621, 0.9916], ["Ge", 0.4849, 0.2708, 0.9968], ["Ge", 0.5375, 0.7242, 0.9972], ["O", 0.5628, 0.066, 0.6302], ["Ti", 0.2, 0.1426, 0.6918], ["Ti", 0.2813, 0.6474, 0.7567], ["Ti", 0.8882, 0.6599, 0.8857], ["N", 0.9733, 0.6858, 0.9381], ["O", 0.9351, 0.1929, 0.8449], ["O", 0.5098, 0.755, 0.9399], ["O", 0.5863, 0.8734, 0.8346], ["Ti", 0.4822, 0.4125, 0.7691], ["Ti", 0.3952, 0.982, 0.628], ["O", 0.9765, 0.4887, 0.5084], ["O", 0.8128, 0.4215, 0.5756], ["N", 0.0587, 0.1663, 0.6566], ["O", 0.1559, 0.008, 0.725], ["O", 0.1976, 0.5312, 0.9624], ["Ti", 0.0717, 0.3619, 0.6546], ["O", 0.3701, 0.1248, 0.6798], ["O", 0.0759, 0.4917, 0.7031], ["N", 0.9962, 0.4841, 0.8906], ["O", 0.9265, 0.915, 0.8244], ["O", 0.307, 0.2482, 0.5049], ["O", 0.711, 0.6859, 0.7929], ["O", 0.2359, 0.974, 0.6482], ["O", 0.2003, 0.5721, 0.8649], ["O", 0.2877, 0.9557, 0.9636], ["O", 0.6179, 0.6245, 0.4698], ["Ti", 0.861, 0.401, 0.9183], ["N", 0.4309, 0.3224, 0.8188], ["O", 0.3391, 0.4844, 0.7462], ["Ti", 0.5565, 0.7048, 0.8046], ["O", 0.7256, 0.4816, 0.6535], ["N", 0.335, 0.8853, 0.8672], ["Ti", 0.1735, 0.3983, 0.7429], ["O", 0.6366, 0.4237, 0.7399], ["Ti", 0.7506, 0.3882, 0.6985], ["O", 0.0285, 0.6983, 0.8466], ["Ti", 0.5077, 0.2379, 0.5983], ["N", 0.162, 0.3712, 0.8097], ["O", 0.376, 0.6173, 0.5647], ["O", 0.8627, 0.8837, 0.9803], ["O", 0.7227, 0.0697, 0.9635], ["O", 0.8843, 0.5526, 0.819], ["O", 0.7277, 0.2177, 0.6968], ["O", 0.4044, 0.0139, 0.5003], ["O", 0.533, 0.2337, 0.9414], ["O", 0.5571, 0.5327, 0.8011], ["Ti", 0.1617, 0.882, 0.6885], ["Ti", 0.5668, 0.8642, 0.7102], ["O", 0.1869, 0.7573, 0.9105], ["O", 0.3571, 0.6827, 0.8085], ["O", 0.7656, 0.5452, 0.901], ["Ti", 0.3576, 0.4694, 0.541], ["O", 0.0063, 0.4938, 0.6119], ["O", 0.9639, 0.2504, 0.9444], ["O", 0.1529, 0.0735, 0.5628], ["O", 0.5373, 0.4695, 0.9067], ["Ti", 0.7526, 0.0671, 0.7451], ["O", 0.4297, 0.471, 0.4896], ["Ti", 0.0305, 0.1964, 0.7892], ["O", 0.5977, 0.0284, 0.7183], ["O", 0.785, 0.8929, 0.6145], ["O", 0.7847, 0.7814, 0.8767], ["O", 0.1277, 0.3101, 0.6004], ["Ti", 0.2385, 0.7384, 0.8468], ["Ti", 0.2976, 0.1042, 0.5314], ["O", 0.0156, 0.8589, 0.667], ["Ti", 0.7255, 0.8051, 0.5548], ["Ti", 0.8868, 0.1636, 0.6657], ["Ti", 0.8476, 0.851, 0.6662], ["Ti", 0.7611, 0.9093, 0.8377], ["Ti", 0.4975, 0.8492, 0.8858], ["O", 0.9791, 0.2642, 0.5457], ["O", 0.7893, 0.6697, 0.5853], ["O", 0.9667, 0.7448, 0.7475], ["Ti", 0.0211, 0.1556, 0.8966], ["O", 0.8412, 0.5058, 0.7358], ["O", 0.129, 0.1205, 0.9857], ["N", 0.8618, 0.1442, 0.6061], ["O", 0.6559, 0.2091, 0.5738], ["O", 0.3635, 0.1229, 0.8496], ["O", 0.6948, 0.9761, 0.5488], ["Ti", 0.6116, 0.607, 0.9149], ["O", 0.9125, 0.3348, 0.6761], ["O", 0.3723, 0.3791, 0.9845], ["O", 0.5737, 0.7674, 0.5471], ["N", 0.1793, 0.8495, 0.806], ["O", 0.3347, 0.3321, 0.8948], ["O", 0.824, 0.4323, 0.9741], ["Ti", 0.0176, 0.8053, 0.8007], ["Ti", 0.488, 0.3282, 0.8867], ["Ti", 0.9589, 0.6093, 0.7156], ["O", 0.1604, 0.1124, 0.8163], ["O", 0.788, 0.7825, 0.502], ["O", 0.6655, 0.1515, 0.7911], ["Ti", 0.2666, 0.2616, 0.8463], ["O", 0.5422, 0.9872, 0.9131], ["O", 0.7502, 0.0457, 0.8699], ["Ti", 0.7475, 0.5209, 0.7881], ["O", 0.7472, 0.3677, 0.8165], ["O", 0.9006, 0.15, 0.7601], ["O", 0.0888, 0.0047, 0.9021], ["O", 0.7745, 0.288, 0.4984], ["Ti", 0.4105, 0.7635, 0.5448], ["O", 0.1566, 0.1051, 0.475], ["O", 0.1957, 0.4549, 0.5396], ["O", 0.5306, 0.2911, 0.6536], ["O", 0.5038, 0.7665, 0.7518], ["O", 0.7664, 0.2811, 0.8977], ["O", 0.2134, 0.3297, 0.6835], ["O", 0.7508, 0.9368, 0.7758], ["O", 0.1425, 0.5907, 0.7762], ["N", 0.0472, 0.3726, 0.7907], ["Ti", 0.2184, 0.9146, 0.9132], ["O", 0.585, 0.1997, 0.8613], ["Ti", 0.8382, 0.5478, 0.6157], ["O", 0.1419, 0.2421, 0.8872], ["Ti", 0.759, 0.2252, 0.8383], ["O", 0.4623, 0.8746, 0.6664], ["Ti", 0.708, 0.0488, 0.5979], ["O", 0.6054, 0.1364, 0.4704], ["O", 0.8392, 0.012, 0.6904], ["O", 0.4874, 0.2459, 0.7456], ["Ti", 0.8069, 0.2767, 0.5546], ["Ti", 0.2821, 0.9989, 0.8151], ["O", 0.131, 0.6431, 0.4708], ["N", 0.6429, 0.6076, 0.9776], ["O", 0.7083, 0.8054, 0.6936], ["O", 0.3836, 0.1273, 0.5839], ["Ti", 0.5231, 0.1711, 0.6926], ["Ti", 0.1179, 0.5938, 0.9176], ["O", 0.372, 0.883, 0.5831], ["Ti", 0.0549, 0.5126, 0.8312], ["O", 0.443, 0.3672, 0.5748], ["Ti", 0.0478, 0.1648, 0.5897], ["O", 0.4023, 0.0346, 0.7791], ["O", 0.5372, 0.6863, 0.8678], ["O", 0.8933, 0.6596, 0.6663], ["O", 0.332, 0.7748, 0.494], ["Ti", 0.6403, 0.1095, 0.9148], ["O", 0.1488, 0.226, 0.744], ["Ti", 0.0462, 0.424, 0.5565], ["Ti", 0.4936, 0.1631, 0.8038], ["O", 0.2376, 0.7486, 0.7135]]}, "definitions": "The barrier for holes is the channel's valence edge less the insulator's, and that for electrons is the insulator's conduction edge less the channel's. By our own rule, the glass's valence edge passes over one filled level for every 20 anions, which in oxides usually puts it 0.2 to 0.7 eV under the highest, and with nitrogen can put it further. Its conduction edge passes over up to as many empty levels that are spread over fewer than ten atoms.", "run_times": ["r²SCAN and HSE06 on the channel's crystal in our DFT code (8 atoms): 227 s on 16 vCPUs (AMD EPYC).", "melt, quench and vibrations of the glass with PET-MAD, 6 runs (105 atoms): 2,280 to 2,873 s each on 4 vCPUs (AMD EPYC).", "r²SCAN relaxation of the glass in our DFT code, 6 runs (105 atoms): 161 to 489 s each on 16 vCPUs (AMD EPYC).", "levels of the glass in our DFT code, once with HSE06 and twice with dielectric-dependent PBE0, 6 runs (105 atoms): 326 to 529 s each on 16 vCPUs (AMD EPYC, Intel Xeon).", "melt and quench of the insulator on the channel with PET-MAD, 10 runs (231 atoms): 1,015 to 1,447 s each on 16 vCPUs (AMD EPYC).", "r²SCAN relaxation of the stack in our DFT code, 10 runs (231 atoms): 223 to 638 s each on 16 vCPUs (AMD EPYC, Intel Xeon)."]}